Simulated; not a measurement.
{"fragment": "SiH2(CH3)2", "formula": "SiC2H8", "face": "Co(0001)", "about": "Part of a network of reactions for the thermal atomic layer deposition of Co on itself. The slab was cut from the crystal at rev-vdW-DF2's lattice (a = 2.478, c = 4.003 Å), and is 6.0 Å thick, with its lowest 50% of atoms held. It's a magnet in rev-vdW-DF2, with up to 1.7 μB on an atom, and the learned potentials that proposed its structures take no spin. In rev-vdW-DF2's tests of this slab with Cl, CO and an adatom, a finer k-mesh than the energies' moved an energy of adsorption by up to 0.02 eV (1.2%), a wider cell (where the site was the same) by 0.01 eV (0.7%), and more held layers by 0.02 eV (0.9%), where the percentages are of those energies' mean size. r²SCAN+rVV10 makes the clean slab a stronger magnet than rev-vdW-DF2 does (1.80 μB an atom against 1.67), and can stand apart on it: counted from CH₄ and H₂, it puts a C atom 0.67 eV higher, against at most 0.13 on the pure metals without spin.", "method": "Plane-wave PAW DFT. rev-vdW-DF2 made the structures and vibrations, from starts that learned potentials proposed, and r²SCAN+rVV10, optB88-vdW and RPBE are single points on those structures. optB88-vdW is close kin to rev-vdW-DF2, so their agreement shows little, and RPBE has no dispersion, so it binds large fragments too weakly. A star marks what is adsorbed. Each fragment is alone in its cell on a clean face, where a film that grows is crowded and rough. Energies are electronic, with no zero-point energy unless they say so. The slab is Co64, with its lowest 32 atoms held, in a cell of 0.85 nm² by 25 Å, with a dipole correction. Its k-mesh is 2×2 shifted for structures and 3×3 shifted for energies, which are extrapolated from a Gaussian smearing of 0.2 eV. Each energy had a search for lower electronic states. rev-vdW-DF2's also tested for a magnet, and the other methods have spin only where it found one. Free molecules and solids were relaxed in rev-vdW-DF2 too, in cells and meshes of their own, and each method has one cutoff for them and the slab. Atoms count as bonded within 1.22 times the sum of their covalent radii plus 0.1 Å, and hollows of different stacking aren't told apart. Wavenumbers are with the slab held still, so by the reduced mass the stretch of a bond to one of its atoms is too low, by up to about half where that atom is much the lighter.", "search": "The learned potential PET-MAD relaxed 112 starts, which were made by bringing the free molecule down onto the face, so a form that lies behind a barrier isn't among them. It then tried 64 changes to the lowest. Another learned potential relaxed 144 more starts. DFT relaxed 5 of the proposed structures.", "known_errors": ["Against 9 binding energies of H, O and small molecules on Ru, Rh and Ir, derived from measurements, the mean absolute error was 0.33 eV (29% of the mean size) in rev-vdW-DF2, 0.49 (43%) in r²SCAN+rVV10, 0.33 (29%) in optB88-vdW and 0.29 (25%) in RPBE. In rev-vdW-DF2, all of them were too strong. RPBE's error is mostly that of NH₃ and two alkanes, which it binds too weakly or not at all. In rev-vdW-DF2, 7 differences between them of over 0.2 eV (0.61 on average) were 25% off, and 100% had the right sign. So rev-vdW-DF2 missed our pass mark (0.2 eV and 25%, with differences under 50% off and 85% right in sign). Trends between faces are barely tested. No measured case had a halogen, a precursor or a large ligand, or was on Mo or a compound.", "A random 75 early fragments were searched again, about three times as hard and from another seed. In rev-vdW-DF2 that found a state over 0.1 eV lower (3% of a mean formation energy) in 6 of them, by at most 0.8 eV. The larger ones among them had had about 50 to 65 starts on PET-MAD, where later ones have 112."], "first_starts_that_became_something_else_on_PET-MAD": {"Si(CH3)2* + 2 H*": 66, "SiH(CH3)2* + H*": 22}, "adsorption_energy_eV": {"reaction": "SiH2(CH3)2(g) → SiH2(CH3)2*", "rev-vdW-DF2": -0.3, "r²SCAN+rVV10": -0.36, "optB88-vdW": -0.39, "RPBE": 0.2, "range": "0.59 eV, 189% of their mean size (0.09 eV without RPBE)", "signs": "differ, but only by RPBE's"}, "formation_energy_eV": {"reaction": "2 CH4(g) + SiH4(g) → SiH2(CH3)2* + 2 H2(g)", "rev-vdW-DF2": 0.17, "r²SCAN+rVV10": 0.14, "optB88-vdW": 0.07, "RPBE": 0.85, "range": "0.78 eV, 254% of their mean size (0.10 eV without RPBE)", "signs": "agree"}, "desorption": {"about": "Whole, by detailed balance with an ideal gas, assuming that every collision sticks with no barrier, on 15 sites a nm². It may react sooner. The adsorbate's atoms vibrate harmonically on a rigid slab, with imaginary modes and those under 50 cm⁻¹ raised to that, which understates the entropy of what is loosely bound.", "°C": [200, 300, 400], "rev-vdW-DF2_zero_point_change_on_adsorbing_eV": -0.0, "free_energy_of_adsorption_at_10_Pa_eV": {"rev-vdW-DF2": [0.77, 0.99, 1.2], "r²SCAN+rVV10": [0.71, 0.92, 1.13], "optB88-vdW": [0.68, 0.89, 1.1]}, "log10_rate_constant_per_s": {"rev-vdW-DF2": [12.3, 12.6, 12.9], "r²SCAN+rVV10": [11.6, 12.1, 12.4], "optB88-vdW": [11.3, 11.8, 12.2], "range": [1.0, 0.8, 0.7]}, "unbound_at_this_structure_or_too_weakly_bound_for_a_rate_in": ["RPBE"]}, "in_rev-vdW-DF2": {"bonded": "no bond to the slab", "bonds_to_the_slab_Å": "none, and the nearest contact is 2.57 Å", "own_bonds_Å": {"C1–Si5": 1.88, "Si5–H6": 1.5, "Si5–H7": 1.5, "Si5–C8": 1.88}, "bader_charge_e": -0.04, "bader_charges_e": {"C1": -0.71, "Si5": 2.71, "C8": -0.71}, "work_function_eV": {"clean": 5.21, "with_it": 5.17}, "moment_of_the_cell_μB": {"clean": 106.89, "with_it": 106.87}, "largest_move_of_a_slab_atom_Å": 0.01, "wavenumbers_cm-1": "27 32 41 44 59 61 169 178 199 453 568 619 640 705 826 852 862 881 934 1219 1226 1385 1391 1395 1407 2136 2141 2876 2883 2972 2974 3013 3014", "structure_Å": "C1 0.00 0.00 3.49; H2 0.02 -0.57 2.54; H3 0.01 1.07 3.24; H4 0.93 -0.24 4.03; Si5 -1.54 -0.46 4.47; H6 -1.52 0.25 5.78; H7 -1.53 -1.93 4.74; C8 -3.09 0.00 3.52; H9 -3.11 1.07 3.27; H10 -4.01 -0.24 4.08; H11 -3.13 -0.57 2.56"}, "doubts": ["Some of these results are doubtful; see the notes after them."], "notes_on_the_results": {"doubts": ["In DFT 2 of its 5 starts didn't stay whole, and the lowest of those became Si(CH3)2* + 2 H*, so this minimum may be a high and short-lived one, whose energy is no guide to how strongly the face binds it."]}, "run_times": ["a search for a fragment's poses with the learned potential PET-MAD (75 atoms): 1,079 s on 16 vCPUs (AMD EPYC).", "relaxations with a learned potential, and not DFT (75 atoms): 30 s on one shared H100.", "rev-vdW-DF2 relaxation of a slab, 6 runs (64 to 75 atoms): 82 to 2,146 s each on 16 vCPUs (Intel Xeon).", "rev-vdW-DF2 single point on a slab, with a search for lower electronic states, 3 runs (64 to 75 atoms): 125 to 431 s each on 16 vCPUs (AMD EPYC, Intel Xeon).", "r²SCAN+rVV10 single point on a slab, with a search for lower electronic states, 2 runs (64 to 75 atoms): 301 to 620 s each on 16 vCPUs (AMD EPYC, Intel Xeon).", "optB88-vdW single point on a slab, with a search for lower electronic states, 2 runs (64 to 75 atoms): 136 to 226 s each on 16 vCPUs (AMD EPYC).", "RPBE single point on a slab, with a search for lower electronic states, 2 runs (64 to 75 atoms): 103 to 169 s each on 16 vCPUs (AMD EPYC).", "rev-vdW-DF2 force constants of an adsorbate by finite differences in the DFT code, 2 runs (75 atoms): 724 to 1,067 s each on 16 vCPUs (AMD EPYC)."]}